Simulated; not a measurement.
{"formula": "Sc2W3O12", "space_group": "Pbcn", "property": "point defect", "of": {"defect": "Cl on O's site", "site": ["O", "8d", 0.1692, 0.3634, 0.2044]}, "method": {"name": "r²SCAN supercell at one k-point, searched from several starting structures in PBEsol, relaxed in VASP, given its energies by single points in our DFT code, corrected for its size, and set against HSE06's band edges", "program": "VASP 6.6.1 for the supercells' structures, with our DFT code for their energies, our DFT code for the band edges and the permittivity, and pydefect 0.10.1 for the correction", "known_error": "Twenty donors' levels were 0.15 eV from measured ones on average, but the seven deeper than 0.1 eV were 0.4 off and the worst 1.4; formation energies were 0.5 eV off for Schottky and Frenkel pairs, nearly all in halides, and a like calculation of neutral oxygen vacancies was 0.8 eV off. All those tests but the oxygen vacancies' had VASP's energies for the supercells, and not our DFT code's. The cells weren't relaxed again in our DFT code, which would usually change the energies only slightly. A capture's relaxation and emission peak are more sensitive to that."}, "notes": ["The remaining notes are on the crystal's structure and ground state.", "In a wide-gap oxide of Ti, V, Nb, Ta, Mo or W, the gap in r²SCAN is typically 0 to 15% below the measured edge of absorption, by our tests."], "caution": "Some of these results are doubtful; see the notes after them.", "structure": {"cell": {"a": 13.365, "b": 9.621, "c": 9.718}, "sites": [["Sc", "8d", 0.119, 0.2493, 0.0342], ["W", "4c", 0, 0.9755, 0.25], ["W", "8d", 0.1444, 0.3959, 0.3809], ["O", "8d", 0.0275, 0.3216, 0.4247], ["O", "8d", 0.0604, 0.1301, 0.8742], ["O", "8d", 0.0904, 0.0828, 0.1689], ["O", "8d", 0.1397, 0.4219, 0.9081], ["O", "8d", 0.1692, 0.3634, 0.2044], ["O", "8d", 0.2392, 0.3212, 0.4853]], "relaxed_in": "r²SCAN", "starting_structure": "a measured one from the Crystallography Open Database"}, "values": {"host_band_gap_eV": 5.75, "stable_charges": [1, 0, -1], "transition_levels": [{"charges": "+1/0", "above_valence_band_eV": 4.23, "below_conduction_band_eV": 1.52}, {"charges": "0/-1", "above_valence_band_eV": 5.26, "below_conduction_band_eV": 0.49}], "formation_energy_with_fermi_level_at_valence_band_top_eV": {"+1": -2.35, "0": 1.88, "-1": 7.14}, "formation_energy_with_fermi_level_in_mid_gap_eV": 0.52, "growth_for_these_energies": {"favours_the_defect": "most", "chemical_potentials_from_elements_at_0_K_eV": {"Cl": -1.39, "O": -2.69}, "in_equilibrium_with": ["solid Sc₂WO₆ (structure by analogy)", "solid W₁₇O₄₇ from the Materials Project", "solid ScOCl (structure by analogy)"]}, "unpaired_electrons": {"+1": 0, "0": 1, "-1": 0}, "capture_of_a_carrier": {"charge_before": 0, "captures": "hole", "zero_phonon_line_eV": 4.23, "relaxation_energy_eV": 1.3, "mean_phonon_energy_meV": 68, "huang_rhys_factor": null, "classical_barrier_to_nonradiative_capture_eV": 1.65, "emission_peak_if_radiative_eV": 2.93, "emission_width_at_300_K_eV": 0.75}}, "ground_state": {"method": "r²SCAN", "program": "our DFT code", "energy_above_hull_meV_per_atom": 0, "magnetic_order": "none"}, "notes_on_the_results": {"notes": ["Charges from +1 to −1 were calculated, in a supercell of 68 atoms whose images lie 9.6 Å apart. There, at one mean-value k-point, away from Γ, VASP relaxed 13 defect structures with PBEsol, and then, with r²SCAN, the best at each charge that the defect held. A relaxation stops, often at its first step in the second functional, once it is predicted to gain under 4 meV more in the first or 8 meV in the second, and that gain is counted. One that runs out of steps may have up to 50 meV left. The size correction (after Kumagai and Oba) uses a static permittivity of 7.2 to 7.7 by axis. Of three sites it is on the one that is lowest at a charge of +1, by 0.09 and 0.31 eV in PBEsol. Its other charges were started only there, and on another site its levels may differ. Of the six sites that O has, only three were calculated.", "Aligned by the mean electrostatic potential, HSE06's valence-band top lies 0.69 eV below r²SCAN's, and its conduction-band bottom 0.50 eV above r²SCAN's, whose gap is 4.56 eV with the supercell's settings. These values leave out spin–orbit coupling, which hardly changes the ground state's gap. Unless it is said below, a deep level stays put while those edges move, so its depth changes by that edge's shift.", "The formation energies and levels are from single points in our DFT code with r²SCAN, at the same k-point, on the structures that VASP relaxed: the perfect cell's and the defect's at charges of +1, 0 and −1. The elements' energies are our DFT code's too, as the chemical potentials are. The structures, the spins, the orbitals that decide which states count and the relaxation that follows a capture are VASP's. So are r²SCAN's own gap and band edges above, and the energy by which the perfect crystal traps a carrier, which therefore compares only roughly with the energies here.", "At a charge of +1, it has 1 W at 2.24 Å and 1 Sc at 2.73 Å, where O had 1 W at 1.77 Å and 1 Sc at 2.10 Å, and lies 0.8 Å off the site. At a charge of 0, with one unpaired electron and 80% of the atoms' spin on one W, it has 1 W at 2.36 Å and 1 Sc at 2.66 Å, where O had 1 W at 1.77 Å and 1 Sc at 2.10 Å, and lies 0.9 Å off the site. At a charge of −1, it has 1 W at 2.46 Å, 1 Sc at 2.58 Å and 3 O at 2.93 to 2.96 Å, where O had 1 W at 1.77 Å, 1 Sc at 2.10 Å and 2 O at 2.91 to 3.03 Å, and lies 1.2 Å off the site.", "At a charge of 0 the defect can capture a hole from the valence-band top, which frees 4.23 eV. The atoms then move, by 4.7 amu^½ Å in mass-weighted distance, and give 1.30 eV to phonons, so the emission peaks at 2.93 eV. Of that relaxation, 0.34 eV is the correction for the cell's size, mostly for the ions' polarisation beyond it. The motion and its forces are only those within the cell. By the forces that set off that motion, the phonons' mean energy is 68 meV, and so the Huang–Rhys factor is 19. That makes the band 0.70 eV wide at half its height in the cold, and 0.75 eV at 300 K. The two states' parabolas cross 1.7 eV up, which is the classical barrier to capture without light. Any error in HSE06's gap passes into these energies. Stiff modes rule the phonons' mean energy, and far softer ones the atoms' motion, so that Huang–Rhys factor can't be trusted. The hole is taken from its band's edge, though by this method it first traps itself in this crystal, by 0.59 eV, which would lower the zero-phonon line by as much. In our tests in GaN, this method's emission peaks were 0.15 to 0.9 eV too low.", "Cl₂ and O₂ are taken as no richer than at 1000 K and 1 bar, and all else is at 0 K. With the Fermi level less than 2.35 eV above the valence-band top its energy is below zero, so it would form until it had pushed the Fermi level back. The supercell's shape and volume were held, and the strain around this Cl reaches its images, so the formation energies may be too high or too low.", "The level (0/−1) lies inside r²SCAN's own conduction band, and would leave the gap if it moved with that edge to HSE06's. By this method, the last electron at a charge of −1 is bound hardly more deeply, if at all, than one that traps itself in the perfect crystal, which gains 0.54 eV with its self-interaction avoided. So it may belong or pass to the host, and that charge may not be stable. Only the nearest neighbours are listed, so longer bonds may be left out. In such a compound of W, HSE06's gap may be too wide as well as too narrow, and the levels' depths err with it. The edges' error also passes into the formation energies of charged states, and of those with a shallow or localised carrier."]}, "run_times": {"this_property": ["Our DFT code, r²SCAN single point (68 atoms, 8 k-points): 11 s on 16 vCPUs (AMD EPYC).", "Our DFT code, r²SCAN single point, 4 runs (68 atoms, 1 k-point): from 12 s to 49 s (charged cell) on 4 vCPUs (Intel Xeon), summing to 2.2 min.", "Our DFT code, HSE06 single point with band energies (68 atoms, 4 k-points, bands at 3 k-points): 7.9 min on 32 vCPUs (Intel Xeon).", "Our DFT code, r²SCAN single point with band energies (68 atoms, 3×3×3 k-mesh, bands at 4 k-points): 22 s on 16 vCPUs (AMD EPYC).", "Our DFT code, r²SCAN DFPT Γ-point phonons, permittivity and Born charges with their ground state (68 atoms, 8 k-points, further k-points of its own for the field's response): 5.4 min on 16 vCPUs (AMD EPYC).", "pydefect, finite-size charge corrections, 14 runs: 2 to 3 s each on 4 vCPUs (AMD EPYC), summing to 30 s.", "Its runs, timed or not, include those on the perfect crystal, and any on an element, but not those behind its hull of competing phases."]}}